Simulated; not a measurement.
{"material": "amorphous Al₀.₅Y₀.₅O₁.₀₉N₀.₂₇ on GaN", "family": "amorphous insulators on GaN and silicon carbide", "design": {"channel": "GaN", "host": "Y", "guest": "Al", "share": 0.5, "nitrogen": 0.2}, "what": "one periodic stack of amorphous Al₀.₅Y₀.₅O₁.₀₉N₀.₂₇ and GaN(0001), with two interfaces", "formula": "Al25Ga120Y25H18N136O60", "method": "Quenched from the melt with the learned potential PET-MAD, and partly relaxed in r²SCAN with the channel's inner planes held. The barriers use this stack's line-up, HSE06 edges for the channel, and dielectric-dependent PBE0 edges for the vibrating glass. The channel is two mirrored halves, whose backs are capped with hydrogen and face each other across a gap.", "check_against_measurements": {"summary": "Barriers for holes were compared with 18 photoemission values from three groups, mostly of simple oxides on GaN. A change of insulator within one group's values was 0.63 eV off, against 1.03 eV for predicting no change, but among the metal oxides alone it was hardly better than predicting no change. Barriers for electrons failed the same check (1.6 eV off, no better than no change), and oxynitrides, the interface's own dipole and the other properties are unchecked.", "properties": {"barrier for holes": {"bar": "missed, with an error in a change of 0.63 eV, where 0.5 was allowed and predicting no change gives 1.03", "least_change_taken_as_resolved": "0.65 eV"}}, "failed": {"barrier for electrons": "an error in a change of 1.63 eV, against a bar of 0.50 and 1.60 for predicting no change"}}, "known_limit": "Against 12 measured cases on GaN and SiC, ten of this method's conduction edges were within about 0.8 eV, as often high as low. MgO's was about 3 eV too low, and that of an oxide of Al and Ti 1.5 eV too high. So a change in the barrier for electrons between insulators was no better than predicting none.", "caveats": ["By our own rule, a cell is partly crystallised if its cations' strongest Bragg peak is over half a perfect crystal's. Glassy ones have 0.15 to 0.4 of it, and some lie between.", "The hybrid's gaps of these glasses can miss those of real films by about 2 eV either way. Silica's is 9.9 eV against a measured 8.9 (Afanas'ev and Stesmans, 2000), and MgO's barriers on GaN are 2.3 eV for holes and 0.1 for electrons, against a measured 1.2 and 2.8 (Supardan and colleagues, 2019)."], "against_photoemission": "This very pair wasn't compared. In the check's Al₂O₃ on GaN, the insulator's conduction edge over the channel's valence edge is 0.13 eV above the median of 3 series of measurements (whose values span 0.8 eV), and the barrier for holes is within 0.1 eV of the median of 2 series of measurements (whose values span 0.8 eV). In the check's Al₀.₆₄Ti₀.₃₆O₁.₆₈ on GaN, the insulator's conduction edge over the channel's valence edge is 1.55 eV above one group's measured value, and the barrier for holes is 0.66 eV above one group's measured value. Nitrogen moves the valence edge, and this design may miss by another amount.", "quench_ps": 13.8, "partly_crystallised": false, "strongest_bragg_peak_of_the_cations": 0.24, "barriers_ev": {"electrons": 1.207, "holes": 0.525}, "r2scan_gap_at_one_k_point_ev": 1.677, "largest_force_left_ev_angstrom": 0.122, "structure_from_learned_potential": {"lattice_angstrom": [[9.567, 5.524, 0.0], [-9.567, 5.524, 0.0], [0.0, 0.0, 47.083]], "sites_fractional": [["Ga", 0.9997, 0.4996, 0.5951], ["Ga", 0.1639, 0.8295, 0.5981], ["Ga", 0.9916, 0.9899, 0.5943], ["Ga", 0.166, 0.3394, 0.5934], ["Ga", 0.3351, 0.6686, 0.5956], ["Ga", 0.3307, 0.1668, 0.5956], ["Ga", 0.4974, 0.4998, 0.5982], ["Ga", 0.6667, 0.83, 0.5975], ["Ga", 0.4985, 0.0011, 0.5953], ["Ga", 0.6653, 0.3318, 0.596], ["Ga", 0.8311, 0.6623, 0.5948], ["Ga", 0.8319, 0.1679, 0.5967], ["N", 0.1672, 0.6664, 0.5822], ["N", 0.3305, 0.999, 0.5824], ["N", 0.1597, 0.1644, 0.5831], ["N", 0.3367, 0.502, 0.5817], ["N", 0.503, 0.8345, 0.5832], ["N", 0.4988, 0.3344, 0.5831], ["N", 0.664, 0.665, 0.5827], ["N", 0.8284, 0.9983, 0.5827], ["N", 0.6652, 0.1672, 0.5822], ["N", 0.8324, 0.4978, 0.582], ["N", 0.9978, 0.8278, 0.5819], ["N", 0.996, 0.3317, 0.5813], ["Ga", 0.1669, 0.6671, 0.541], ["Ga", 0.3326, 0.9994, 0.5411], ["Ga", 0.1658, 0.1662, 0.5409], ["Ga", 0.3349, 0.5008, 0.5406], ["Ga", 0.5009, 0.8335, 0.5412], ["Ga", 0.5001, 0.334, 0.5413], ["Ga", 0.6658, 0.6665, 0.5411], ["Ga", 0.8321, 0.9998, 0.541], ["Ga", 0.6666, 0.167, 0.5409], ["Ga", 0.8333, 0.4996, 0.5406], ["Ga", 0.0004, 0.8323, 0.5406], ["Ga", 0.9989, 0.3329, 0.5403], ["N", 0.0, 0.5, 0.5272], ["N", 0.1667, 0.8333, 0.5272], ["N", 0.0, 0.0, 0.5272], ["N", 0.1667, 0.3333, 0.5272], ["N", 0.3333, 0.6667, 0.5272], ["N", 0.3333, 0.1667, 0.5272], ["N", 0.5, 0.5, 0.5272], ["N", 0.6667, 0.8333, 0.5272], ["N", 0.5, 0.0, 0.5272], ["N", 0.6667, 0.3333, 0.5272], ["N", 0.8333, 0.6667, 0.5272], ["N", 0.8333, 0.1667, 0.5272], ["Ga", 0.0, 0.5, 0.4856], ["Ga", 0.1667, 0.8333, 0.4856], ["Ga", 0.0, 0.0, 0.4856], ["Ga", 0.1667, 0.3333, 0.4856], ["Ga", 0.3333, 0.6667, 0.4856], ["Ga", 0.3333, 0.1667, 0.4856], ["Ga", 0.5, 0.5, 0.4856], ["Ga", 0.6667, 0.8333, 0.4856], ["Ga", 0.5, 0.0, 0.4856], ["Ga", 0.6667, 0.3333, 0.4856], ["Ga", 0.8333, 0.6667, 0.4856], ["Ga", 0.8333, 0.1667, 0.4856], ["N", 0.1667, 0.6667, 0.472], ["N", 0.3333, 1.0, 0.472], ["N", 0.1667, 0.1667, 0.472], ["N", 0.3333, 0.5, 0.472], ["N", 0.5, 0.8333, 0.472], ["N", 0.5, 0.3333, 0.472], ["N", 0.6667, 0.6667, 0.472], ["N", 0.8333, 1.0, 0.472], ["N", 0.6667, 0.1667, 0.472], ["N", 0.8333, 0.5, 0.472], ["N", 0.0, 0.8333, 0.472], ["N", 1.0, 0.3333, 0.472], ["Ga", 0.1667, 0.6667, 0.4304], ["Ga", 0.3333, 1.0, 0.4304], ["Ga", 0.1667, 0.1667, 0.4304], ["Ga", 0.3333, 0.5, 0.4304], ["Ga", 0.5, 0.8333, 0.4304], ["Ga", 0.5, 0.3333, 0.4304], ["Ga", 0.6667, 0.6667, 0.4304], ["Ga", 0.8333, 1.0, 0.4304], ["Ga", 0.6667, 0.1667, 0.4304], ["Ga", 0.8333, 0.5, 0.4304], ["Ga", 0.0, 0.8333, 0.4304], ["Ga", 1.0, 0.3333, 0.4304], ["N", 0.0, 0.5, 0.4168], ["N", 0.1667, 0.8333, 0.4168], ["N", 0.0, 0.0, 0.4168], ["N", 0.1667, 0.3333, 0.4168], ["N", 0.3333, 0.6667, 0.4168], ["N", 0.3333, 0.1667, 0.4168], ["N", 0.5, 0.5, 0.4168], ["N", 0.6667, 0.8333, 0.4168], ["N", 0.5, 0.0, 0.4168], ["N", 0.6667, 0.3333, 0.4168], ["N", 0.8333, 0.6667, 0.4168], ["N", 0.8333, 0.1667, 0.4168], ["Ga", 0.0, 0.5, 0.3753], ["Ga", 0.1667, 0.8333, 0.3753], ["Ga", 0.0, 0.0, 0.3753], ["Ga", 0.1667, 0.3333, 0.3753], ["Ga", 0.3333, 0.6667, 0.3753], ["Ga", 0.3333, 0.1667, 0.3753], ["Ga", 0.5, 0.5, 0.3753], ["Ga", 0.6667, 0.8333, 0.3753], ["Ga", 0.5, 0.0, 0.3753], ["Ga", 0.6667, 0.3333, 0.3753], ["Ga", 0.8333, 0.6667, 0.3753], ["Ga", 0.8333, 0.1667, 0.3753], ["N", 0.1667, 0.6667, 0.3617], ["N", 0.3333, 1.0, 0.3617], ["N", 0.1667, 0.1667, 0.3617], ["N", 0.3333, 0.5, 0.3617], ["N", 0.5, 0.8333, 0.3617], ["N", 0.5, 0.3333, 0.3617], ["N", 0.6667, 0.6667, 0.3617], ["N", 0.8333, 1.0, 0.3617], ["N", 0.6667, 0.1667, 0.3617], ["N", 0.8333, 0.5, 0.3617], ["N", 0.0, 0.8333, 0.3617], ["N", 1.0, 0.3333, 0.3617], ["H", 0.3333, 1.0, 0.34], ["H", 0.1667, 0.1667, 0.34], ["H", 0.3333, 0.5, 0.34], ["H", 0.5, 0.8333, 0.34], ["H", 0.6667, 0.6667, 0.34], ["H", 0.6667, 0.1667, 0.34], ["H", 0.8333, 0.5, 0.34], ["H", 0.0, 0.8333, 0.34], ["H", 1.0, 0.3333, 0.34], ["Ga", 0.9986, 0.4968, 0.0018], ["Ga", 0.1682, 0.8329, 0.9996], ["Ga", 0.0102, 0.0178, 0.0002], ["Ga", 0.155, 0.3127, 0.9998], ["Ga", 0.3394, 0.664, 0.9984], ["Ga", 0.3407, 0.1709, 0.0014], ["Ga", 0.5063, 0.5051, 0.9949], ["Ga", 0.6721, 0.8364, 0.001], ["Ga", 0.4984, 0.001, 0.9992], ["Ga", 0.667, 0.3336, 0.0026], ["Ga", 0.8378, 0.6755, 0.0035], ["Ga", 0.8273, 0.1619, 0.0007], ["N", 0.1699, 0.6641, 0.0125], ["N", 0.3336, 0.9999, 0.0136], ["N", 0.1782, 0.1685, 0.0168], ["N", 0.3285, 0.4905, 0.0104], ["N", 0.5008, 0.8334, 0.0127], ["N", 0.5038, 0.34, 0.0134], ["N", 0.6662, 0.6676, 0.0141], ["N", 0.8372, 0.0026, 0.0146], ["N", 0.6639, 0.1652, 0.0142], ["N", 0.836, 0.5034, 0.0148], ["N", 0.0069, 0.8447, 0.0131], ["N", 0.9973, 0.3293, 0.0132], ["Ga", 0.168, 0.6667, 0.0547], ["Ga", 0.3336, 0.0003, 0.0551], ["Ga", 0.1682, 0.1668, 0.0567], ["Ga", 0.3332, 0.4982, 0.0535], ["Ga", 0.4999, 0.8334, 0.0547], ["Ga", 0.5, 0.3351, 0.0549], ["Ga", 0.6652, 0.6659, 0.0552], ["Ga", 0.834, 0.0, 0.0556], ["Ga", 0.666, 0.1658, 0.0555], ["Ga", 0.8336, 0.5002, 0.056], ["Ga", 0.0021, 0.8362, 0.0551], ["Ga", 0.0, 0.3325, 0.0553], ["N", 0.0, 0.5, 0.0688], ["N", 0.1667, 0.8333, 0.0688], ["N", 0.0, 0.0, 0.0688], ["N", 0.1667, 0.3333, 0.0688], ["N", 0.3333, 0.6667, 0.0688], ["N", 0.3333, 0.1667, 0.0688], ["N", 0.5, 0.5, 0.0688], ["N", 0.6667, 0.8333, 0.0688], ["N", 0.5, 0.0, 0.0688], ["N", 0.6667, 0.3333, 0.0688], ["N", 0.8333, 0.6667, 0.0688], ["N", 0.8333, 0.1667, 0.0688], ["Ga", 0.0, 0.5, 0.1103], ["Ga", 0.1667, 0.8333, 0.1103], ["Ga", 0.0, 0.0, 0.1103], ["Ga", 0.1667, 0.3333, 0.1103], ["Ga", 0.3333, 0.6667, 0.1103], ["Ga", 0.3333, 0.1667, 0.1103], ["Ga", 0.5, 0.5, 0.1103], ["Ga", 0.6667, 0.8333, 0.1103], ["Ga", 0.5, 0.0, 0.1103], ["Ga", 0.6667, 0.3333, 0.1103], ["Ga", 0.8333, 0.6667, 0.1103], ["Ga", 0.8333, 0.1667, 0.1103], ["N", 0.1667, 0.6667, 0.1239], ["N", 0.3333, 1.0, 0.1239], ["N", 0.1667, 0.1667, 0.1239], ["N", 0.3333, 0.5, 0.1239], ["N", 0.5, 0.8333, 0.1239], ["N", 0.5, 0.3333, 0.1239], ["N", 0.6667, 0.6667, 0.1239], ["N", 0.8333, 1.0, 0.1239], ["N", 0.6667, 0.1667, 0.1239], ["N", 0.8333, 0.5, 0.1239], ["N", 0.0, 0.8333, 0.1239], ["N", 1.0, 0.3333, 0.1239], ["Ga", 0.1667, 0.6667, 0.1655], ["Ga", 0.3333, 1.0, 0.1655], ["Ga", 0.1667, 0.1667, 0.1655], ["Ga", 0.3333, 0.5, 0.1655], ["Ga", 0.5, 0.8333, 0.1655], ["Ga", 0.5, 0.3333, 0.1655], ["Ga", 0.6667, 0.6667, 0.1655], ["Ga", 0.8333, 1.0, 0.1655], ["Ga", 0.6667, 0.1667, 0.1655], ["Ga", 0.8333, 0.5, 0.1655], ["Ga", 0.0, 0.8333, 0.1655], ["Ga", 1.0, 0.3333, 0.1655], ["N", 0.0, 0.5, 0.1791], ["N", 0.1667, 0.8333, 0.1791], ["N", 0.0, 0.0, 0.1791], ["N", 0.1667, 0.3333, 0.1791], ["N", 0.3333, 0.6667, 0.1791], ["N", 0.3333, 0.1667, 0.1791], ["N", 0.5, 0.5, 0.1791], ["N", 0.6667, 0.8333, 0.1791], ["N", 0.5, 0.0, 0.1791], ["N", 0.6667, 0.3333, 0.1791], ["N", 0.8333, 0.6667, 0.1791], ["N", 0.8333, 0.1667, 0.1791], ["Ga", 0.0, 0.5, 0.2206], ["Ga", 0.1667, 0.8333, 0.2206], ["Ga", 0.0, 0.0, 0.2206], ["Ga", 0.1667, 0.3333, 0.2206], ["Ga", 0.3333, 0.6667, 0.2206], ["Ga", 0.3333, 0.1667, 0.2206], ["Ga", 0.5, 0.5, 0.2206], ["Ga", 0.6667, 0.8333, 0.2206], ["Ga", 0.5, 0.0, 0.2206], ["Ga", 0.6667, 0.3333, 0.2206], ["Ga", 0.8333, 0.6667, 0.2206], ["Ga", 0.8333, 0.1667, 0.2206], ["N", 0.1667, 0.6667, 0.2342], ["N", 0.3333, 1.0, 0.2342], ["N", 0.1667, 0.1667, 0.2342], ["N", 0.3333, 0.5, 0.2342], ["N", 0.5, 0.8333, 0.2342], ["N", 0.5, 0.3333, 0.2342], ["N", 0.6667, 0.6667, 0.2342], ["N", 0.8333, 1.0, 0.2342], ["N", 0.6667, 0.1667, 0.2342], ["N", 0.8333, 0.5, 0.2342], ["N", 0.0, 0.8333, 0.2342], ["N", 1.0, 0.3333, 0.2342], ["H", 0.3333, 1.0, 0.2559], ["H", 0.1667, 0.1667, 0.2559], ["H", 0.3333, 0.5, 0.2559], ["H", 0.5, 0.8333, 0.2559], ["H", 0.6667, 0.6667, 0.2559], ["H", 0.6667, 0.1667, 0.2559], ["H", 0.8333, 0.5, 0.2559], ["H", 0.0, 0.8333, 0.2559], ["H", 1.0, 0.3333, 0.2559], ["O", 0.4833, 0.0047, 0.9602], ["O", 0.4224, 0.6501, 0.8508], ["Al", 0.829, 0.5187, 0.9523], ["O", 0.4992, 0.0029, 0.6347], ["Y", 0.9185, 0.7342, 0.8254], ["N", 0.7788, 0.4758, 0.9152], ["N", 0.8558, 0.9081, 0.7596], ["Al", 0.4023, 0.2657, 0.873], ["O", 0.4634, 0.1395, 0.7963], ["N", 0.2084, 0.5217, 0.6851], ["Y", 0.8419, 0.4221, 0.7626], ["N", 0.121, 0.955, 0.7396], ["Y", 0.745, 0.7388, 0.9338], ["Al", 0.8957, 0.6048, 0.8886], ["Y", 0.2973, 0.4787, 0.8196], ["Al", 0.8676, 0.6322, 0.6993], ["Y", 0.9024, 0.3665, 0.8339], ["O", 0.1752, 0.1045, 0.7943], ["N", 0.4503, 0.395, 0.8064], ["Al", 0.5516, 0.3035, 0.8146], ["O", 0.9688, 0.9625, 0.6341], ["Al", 0.0645, 0.3265, 0.7652], ["O", 0.1236, 0.8761, 0.8497], ["O", 0.5013, 0.4382, 0.8853], ["O", 0.8486, 0.984, 0.9137], ["N", 0.4015, 0.0365, 0.7029], ["O", 0.7143, 0.1576, 0.69], ["Y", 0.5574, 0.4297, 0.7264], ["O", 0.6966, 0.8602, 0.9623], ["O", 0.8415, 0.7364, 0.8875], ["O", 0.6647, 0.8959, 0.8637], ["O", 0.072, 0.6744, 0.9001], ["O", 0.1317, 0.4679, 0.8494], ["O", 0.1711, 0.3625, 0.6327], ["Al", 0.8013, 0.729, 0.7501], ["O", 0.3307, 0.6497, 0.6344], ["O", 0.0104, 0.4891, 0.6342], ["N", 0.6193, 0.617, 0.7573], ["Y", 0.2429, 0.6972, 0.8695], ["O", 0.6905, 0.6519, 0.8238], ["Y", 0.1228, 0.1654, 0.6506], ["O", 0.2237, 0.216, 0.8677], ["Al", 0.8353, 0.8094, 0.6511], ["Al", 0.661, 0.4951, 0.6495], ["O", 0.2584, 0.5584, 0.9071], ["O", 0.285, 0.355, 0.9272], ["O", 0.1763, 0.8165, 0.9608], ["Al", 0.2807, 0.0863, 0.7207], ["N", 0.898, 0.64, 0.7406], ["Y", 0.1907, 0.3375, 0.7098], ["N", 0.0591, 0.1525, 0.9675], ["Al", 0.5006, 0.8058, 0.8276], ["O", 0.6808, 0.3579, 0.6355], ["Al", 0.7806, 0.0461, 0.8859], ["Al", 0.3909, 0.8743, 0.7185], ["O", 0.0824, 0.7785, 0.7888], ["Al", 0.3973, 0.5543, 0.9324], ["Y", 0.444, 0.6247, 0.672], ["Y", 0.1574, 0.6367, 0.9377], ["Y", 0.9689, 0.9977, 0.7107], ["O", 0.469, 0.6785, 0.7978], ["Al", 0.5946, 0.1277, 0.7163], ["O", 0.855, 0.6771, 0.9642], ["Al", 0.7958, 0.9945, 0.835], ["O", 0.4143, 0.4573, 0.7007], ["Y", 0.1437, 0.3475, 0.8879], ["O", 0.1419, 0.0437, 0.9198], ["Al", 0.9196, 0.1162, 0.9417], ["Y", 0.3266, 0.0041, 0.6563], ["Y", 0.7816, 0.2737, 0.9284], ["Y", 0.499, 0.0409, 0.8708], ["Al", 0.3133, 0.2687, 0.7801], ["N", 0.8558, 0.79, 0.6893], ["O", 0.8179, 0.1692, 0.6356], ["N", 0.6535, 0.2814, 0.7401], ["Y", 0.0456, 0.9791, 0.8762], ["O", 0.496, 0.222, 0.8484], ["O", 0.6825, 0.3521, 0.9631], ["O", 0.0583, 0.433, 0.7374], ["N", 0.8652, 0.1643, 0.8557], ["Y", 0.625, 0.8593, 0.7657], ["O", 0.0039, 0.1836, 0.686], ["Al", 0.1141, 0.5691, 0.7101], ["O", 0.7329, 0.3823, 0.8056], ["O", 0.8077, 0.6518, 0.6347], ["Y", 0.8391, 0.3473, 0.6635], ["N", 0.5208, 0.9856, 0.7475], ["O", 0.9118, 0.931, 0.8373], ["O", 0.1665, 0.8317, 0.6363], ["O", 0.9612, 0.3443, 0.7908], ["O", 0.6818, 0.8228, 0.6394], ["O", 0.964, 0.5464, 0.6922], ["O", 0.9683, 0.4867, 0.9614], ["O", 0.66, 0.0784, 0.9048], ["Y", 0.6508, 0.99, 0.6596], ["Y", 0.3064, 0.9915, 0.933], ["Al", 0.0843, 0.7807, 0.7497], ["O", 0.2014, 0.1299, 0.6924], ["Al", 0.5711, 0.581, 0.7947], ["N", 0.5328, 0.5355, 0.9553], ["O", 0.967, 0.26, 0.9173], ["O", 0.7003, 0.4884, 0.6861], ["O", 0.4861, 0.823, 0.6944], ["O", 0.3575, 0.6662, 0.9577], ["Al", 0.2029, 0.1875, 0.9432], ["Al", 0.0483, 0.028, 0.7667], ["Al", 0.169, 0.5124, 0.6472], ["O", 0.2071, 0.7395, 0.7288], ["O", 0.517, 0.5085, 0.6382], ["O", 0.547, 0.6986, 0.9125], ["O", 0.9069, 0.56, 0.8526], ["O", 0.3117, 0.1653, 0.6343], ["N", 0.3797, 0.2284, 0.7473], ["N", 0.3857, 0.8743, 0.8381], ["Al", 0.4981, 0.149, 0.7603], ["O", 0.371, 0.8708, 0.9038], ["O", 0.7989, 0.1444, 0.9615], ["Y", 0.5269, 0.3657, 0.93], ["O", 0.6619, 0.9355, 0.8093], ["Y", 0.5459, 0.8838, 0.9345], ["Y", 0.2614, 0.9548, 0.8123], ["Y", 0.6099, 0.6545, 0.8685], ["O", 0.4299, 0.166, 0.901], ["O", 0.3442, 0.1821, 0.9609], ["O", 0.2341, 0.3821, 0.7775], ["O", 0.0506, 0.177, 0.7478]]}, "structure_after_r2scan": {"lattice_angstrom": [[9.567, 5.524, 0.0], [-9.567, 5.524, 0.0], [0.0, 0.0, 47.083]], "sites_fractional": [["Ga", 1.0, 0.4993, 0.5952], ["Ga", 0.1641, 0.8297, 0.598], ["Ga", 0.9923, 0.9903, 0.5942], ["Ga", 0.1661, 0.3385, 0.5935], ["Ga", 0.3349, 0.6677, 0.5958], ["Ga", 0.3313, 0.1665, 0.5957], ["Ga", 0.4979, 0.4997, 0.5982], ["Ga", 0.667, 0.8297, 0.5976], ["Ga", 0.4985, 0.0004, 0.5956], ["Ga", 0.6655, 0.3317, 0.5961], ["Ga", 0.8315, 0.6623, 0.5947], ["Ga", 0.8318, 0.1676, 0.5968], ["N", 0.1674, 0.6662, 0.5823], ["N", 0.3311, 0.9989, 0.5824], ["N", 0.1604, 0.1642, 0.583], ["N", 0.3368, 0.5014, 0.5818], ["N", 0.5029, 0.8339, 0.5833], ["N", 0.4992, 0.3344, 0.5831], ["N", 0.6644, 0.6649, 0.5826], ["N", 0.8287, 0.9982, 0.5827], ["N", 0.6651, 0.167, 0.5823], ["N", 0.8329, 0.4977, 0.5821], ["N", 0.998, 0.828, 0.5818], ["N", 0.9964, 0.3314, 0.5813], ["Ga", 0.1669, 0.6671, 0.5411], ["Ga", 0.3328, 0.9994, 0.5412], ["Ga", 0.1659, 0.1663, 0.541], ["Ga", 0.3349, 0.5008, 0.5407], ["Ga", 0.5009, 0.8335, 0.5413], ["Ga", 0.5002, 0.3341, 0.5414], ["Ga", 0.6658, 0.6665, 0.5412], ["Ga", 0.832, 0.9998, 0.5411], ["Ga", 0.6666, 0.1669, 0.541], ["Ga", 0.8335, 0.4996, 0.5407], ["Ga", 0.0004, 0.8323, 0.5407], ["Ga", 0.9989, 0.3328, 0.5405], ["N", 0.0, 0.5, 0.5272], ["N", 0.1667, 0.8333, 0.5272], ["N", 0.0, 0.0, 0.5272], ["N", 0.1667, 0.3333, 0.5272], ["N", 0.3333, 0.6667, 0.5272], ["N", 0.3333, 0.1667, 0.5272], ["N", 0.5, 0.5, 0.5272], ["N", 0.6667, 0.8333, 0.5272], ["N", 0.5, 0.0, 0.5272], ["N", 0.6667, 0.3333, 0.5272], ["N", 0.8333, 0.6667, 0.5272], ["N", 0.8333, 0.1667, 0.5272], ["Ga", 0.0, 0.5, 0.4856], ["Ga", 0.1667, 0.8333, 0.4856], ["Ga", 0.0, 0.0, 0.4856], ["Ga", 0.1667, 0.3333, 0.4856], ["Ga", 0.3333, 0.6667, 0.4856], ["Ga", 0.3333, 0.1667, 0.4856], ["Ga", 0.5, 0.5, 0.4856], ["Ga", 0.6667, 0.8333, 0.4856], ["Ga", 0.5, 0.0, 0.4856], ["Ga", 0.6667, 0.3333, 0.4856], ["Ga", 0.8333, 0.6667, 0.4856], ["Ga", 0.8333, 0.1667, 0.4856], ["N", 0.1667, 0.6667, 0.472], ["N", 0.3333, 1.0, 0.472], ["N", 0.1667, 0.1667, 0.472], ["N", 0.3333, 0.5, 0.472], ["N", 0.5, 0.8333, 0.472], ["N", 0.5, 0.3333, 0.472], ["N", 0.6667, 0.6667, 0.472], ["N", 0.8333, 1.0, 0.472], ["N", 0.6667, 0.1667, 0.472], ["N", 0.8333, 0.5, 0.472], ["N", 0.0, 0.8333, 0.472], ["N", 1.0, 0.3333, 0.472], ["Ga", 0.1667, 0.6667, 0.4304], ["Ga", 0.3333, 1.0, 0.4304], ["Ga", 0.1667, 0.1667, 0.4304], ["Ga", 0.3333, 0.5, 0.4304], ["Ga", 0.5, 0.8333, 0.4304], ["Ga", 0.5, 0.3333, 0.4304], ["Ga", 0.6667, 0.6667, 0.4304], ["Ga", 0.8333, 1.0, 0.4304], ["Ga", 0.6667, 0.1667, 0.4304], ["Ga", 0.8333, 0.5, 0.4304], ["Ga", 0.0, 0.8333, 0.4304], ["Ga", 1.0, 0.3333, 0.4304], ["N", 0.0, 0.5, 0.4168], ["N", 0.1667, 0.8333, 0.4168], ["N", 0.0, 0.0, 0.4168], ["N", 0.1667, 0.3333, 0.4168], ["N", 0.3333, 0.6667, 0.4168], ["N", 0.3333, 0.1667, 0.4168], ["N", 0.5, 0.5, 0.4168], ["N", 0.6667, 0.8333, 0.4168], ["N", 0.5, 0.0, 0.4168], ["N", 0.6667, 0.3333, 0.4168], ["N", 0.8333, 0.6667, 0.4168], ["N", 0.8333, 0.1667, 0.4168], ["Ga", 0.0, 0.5, 0.3753], ["Ga", 0.1667, 0.8333, 0.3753], ["Ga", 0.0, 0.0, 0.3753], ["Ga", 0.1667, 0.3333, 0.3753], ["Ga", 0.3333, 0.6667, 0.3753], ["Ga", 0.3333, 0.1667, 0.3753], ["Ga", 0.5, 0.5, 0.3753], ["Ga", 0.6667, 0.8333, 0.3753], ["Ga", 0.5, 0.0, 0.3753], ["Ga", 0.6667, 0.3333, 0.3753], ["Ga", 0.8333, 0.6667, 0.3753], ["Ga", 0.8333, 0.1667, 0.3753], ["N", 0.1667, 0.6667, 0.3617], ["N", 0.3333, 1.0, 0.3617], ["N", 0.1667, 0.1667, 0.3617], ["N", 0.3333, 0.5, 0.3617], ["N", 0.5, 0.8333, 0.3617], ["N", 0.5, 0.3333, 0.3617], ["N", 0.6667, 0.6667, 0.3617], ["N", 0.8333, 1.0, 0.3617], ["N", 0.6667, 0.1667, 0.3617], ["N", 0.8333, 0.5, 0.3617], ["N", 0.0, 0.8333, 0.3617], ["N", 1.0, 0.3333, 0.3617], ["H", 0.3333, 1.0, 0.34], ["H", 0.1667, 0.1667, 0.34], ["H", 0.3333, 0.5, 0.34], ["H", 0.5, 0.8333, 0.34], ["H", 0.6667, 0.6667, 0.34], ["H", 0.6667, 0.1667, 0.34], ["H", 0.8333, 0.5, 0.34], ["H", 0.0, 0.8333, 0.34], ["H", 1.0, 0.3333, 0.34], ["Ga", 0.9978, 0.4973, 0.0015], ["Ga", 0.1673, 0.833, 0.9993], ["Ga", 0.0097, 0.0186, 0.0001], ["Ga", 0.1534, 0.3124, 0.9995], ["Ga", 0.3386, 0.6639, 0.9981], ["Ga", 0.3395, 0.1712, 0.0011], ["Ga", 0.5052, 0.5057, 0.9944], ["Ga", 0.6716, 0.8368, 0.0007], ["Ga", 0.4975, 0.0011, 0.9989], ["Ga", 0.666, 0.3337, 0.0023], ["Ga", 0.8364, 0.6752, 0.0032], ["Ga", 0.8264, 0.1622, 0.0005], ["N", 0.1693, 0.6644, 0.0124], ["N", 0.333, 0.0003, 0.0135], ["N", 0.1773, 0.1688, 0.0167], ["N", 0.3277, 0.4908, 0.0104], ["N", 0.5002, 0.8336, 0.0126], ["N", 0.503, 0.34, 0.0133], ["N", 0.6655, 0.6679, 0.014], ["N", 0.8369, 0.0032, 0.0146], ["N", 0.6632, 0.1655, 0.0141], ["N", 0.8352, 0.5037, 0.0146], ["N", 0.0058, 0.8446, 0.0129], ["N", 0.9965, 0.3297, 0.0131], ["Ga", 0.168, 0.6667, 0.0546], ["Ga", 0.3335, 0.0004, 0.0549], ["Ga", 0.1682, 0.167, 0.0566], ["Ga", 0.3329, 0.498, 0.0533], ["Ga", 0.4998, 0.8335, 0.0545], ["Ga", 0.4998, 0.3351, 0.0547], ["Ga", 0.665, 0.666, 0.055], ["Ga", 0.8339, 0.0001, 0.0555], ["Ga", 0.6658, 0.1659, 0.0554], ["Ga", 0.8334, 0.5003, 0.0559], ["Ga", 0.0019, 0.8363, 0.0549], ["Ga", 1.0, 0.3326, 0.0551], ["N", 0.0, 0.5, 0.0688], ["N", 0.1667, 0.8333, 0.0688], ["N", 0.0, 0.0, 0.0688], ["N", 0.1667, 0.3333, 0.0688], ["N", 0.3333, 0.6667, 0.0688], ["N", 0.3333, 0.1667, 0.0688], ["N", 0.5, 0.5, 0.0688], ["N", 0.6667, 0.8333, 0.0688], ["N", 0.5, 0.0, 0.0688], ["N", 0.6667, 0.3333, 0.0688], ["N", 0.8333, 0.6667, 0.0688], ["N", 0.8333, 0.1667, 0.0688], ["Ga", 0.0, 0.5, 0.1103], ["Ga", 0.1667, 0.8333, 0.1103], ["Ga", 0.0, 0.0, 0.1103], ["Ga", 0.1667, 0.3333, 0.1103], ["Ga", 0.3333, 0.6667, 0.1103], ["Ga", 0.3333, 0.1667, 0.1103], ["Ga", 0.5, 0.5, 0.1103], ["Ga", 0.6667, 0.8333, 0.1103], ["Ga", 0.5, 0.0, 0.1103], ["Ga", 0.6667, 0.3333, 0.1103], ["Ga", 0.8333, 0.6667, 0.1103], ["Ga", 0.8333, 0.1667, 0.1103], ["N", 0.1667, 0.6667, 0.1239], ["N", 0.3333, 1.0, 0.1239], ["N", 0.1667, 0.1667, 0.1239], ["N", 0.3333, 0.5, 0.1239], ["N", 0.5, 0.8333, 0.1239], ["N", 0.5, 0.3333, 0.1239], ["N", 0.6667, 0.6667, 0.1239], ["N", 0.8333, 1.0, 0.1239], ["N", 0.6667, 0.1667, 0.1239], ["N", 0.8333, 0.5, 0.1239], ["N", 0.0, 0.8333, 0.1239], ["N", 1.0, 0.3333, 0.1239], ["Ga", 0.1667, 0.6667, 0.1655], ["Ga", 0.3333, 1.0, 0.1655], ["Ga", 0.1667, 0.1667, 0.1655], ["Ga", 0.3333, 0.5, 0.1655], ["Ga", 0.5, 0.8333, 0.1655], ["Ga", 0.5, 0.3333, 0.1655], ["Ga", 0.6667, 0.6667, 0.1655], ["Ga", 0.8333, 1.0, 0.1655], ["Ga", 0.6667, 0.1667, 0.1655], ["Ga", 0.8333, 0.5, 0.1655], ["Ga", 0.0, 0.8333, 0.1655], ["Ga", 1.0, 0.3333, 0.1655], ["N", 0.0, 0.5, 0.1791], ["N", 0.1667, 0.8333, 0.1791], ["N", 0.0, 0.0, 0.1791], ["N", 0.1667, 0.3333, 0.1791], ["N", 0.3333, 0.6667, 0.1791], ["N", 0.3333, 0.1667, 0.1791], ["N", 0.5, 0.5, 0.1791], ["N", 0.6667, 0.8333, 0.1791], ["N", 0.5, 0.0, 0.1791], ["N", 0.6667, 0.3333, 0.1791], ["N", 0.8333, 0.6667, 0.1791], ["N", 0.8333, 0.1667, 0.1791], ["Ga", 0.0, 0.5, 0.2206], ["Ga", 0.1667, 0.8333, 0.2206], ["Ga", 0.0, 0.0, 0.2206], ["Ga", 0.1667, 0.3333, 0.2206], ["Ga", 0.3333, 0.6667, 0.2206], ["Ga", 0.3333, 0.1667, 0.2206], ["Ga", 0.5, 0.5, 0.2206], ["Ga", 0.6667, 0.8333, 0.2206], ["Ga", 0.5, 0.0, 0.2206], ["Ga", 0.6667, 0.3333, 0.2206], ["Ga", 0.8333, 0.6667, 0.2206], ["Ga", 0.8333, 0.1667, 0.2206], ["N", 0.1667, 0.6667, 0.2342], ["N", 0.3333, 1.0, 0.2342], ["N", 0.1667, 0.1667, 0.2342], ["N", 0.3333, 0.5, 0.2342], ["N", 0.5, 0.8333, 0.2342], ["N", 0.5, 0.3333, 0.2342], ["N", 0.6667, 0.6667, 0.2342], ["N", 0.8333, 1.0, 0.2342], ["N", 0.6667, 0.1667, 0.2342], ["N", 0.8333, 0.5, 0.2342], ["N", 0.0, 0.8333, 0.2342], ["N", 1.0, 0.3333, 0.2342], ["H", 0.3333, 1.0, 0.2559], ["H", 0.1667, 0.1667, 0.2559], ["H", 0.3333, 0.5, 0.2559], ["H", 0.5, 0.8333, 0.2559], ["H", 0.6667, 0.6667, 0.2559], ["H", 0.6667, 0.1667, 0.2559], ["H", 0.8333, 0.5, 0.2559], ["H", 0.0, 0.8333, 0.2559], ["H", 1.0, 0.3333, 0.2559], ["O", 0.4825, 0.0048, 0.9599], ["O", 0.4269, 0.654, 0.8512], ["Al", 0.8278, 0.519, 0.9519], ["O", 0.4985, 0.0013, 0.6349], ["Y", 0.9225, 0.7348, 0.8254], ["N", 0.7798, 0.4762, 0.9149], ["N", 0.8599, 0.909, 0.7595], ["Al", 0.4032, 0.2684, 0.8728], ["O", 0.4673, 0.143, 0.7965], ["N", 0.2075, 0.5182, 0.6852], ["Y", 0.8452, 0.424, 0.7626], ["N", 0.1255, 0.956, 0.7401], ["Y", 0.7445, 0.7404, 0.9333], ["Al", 0.8978, 0.6073, 0.8885], ["Y", 0.3019, 0.4872, 0.8191], ["Al", 0.8694, 0.6332, 0.6994], ["Y", 0.9054, 0.368, 0.8337], ["O", 0.1792, 0.1058, 0.7944], ["N", 0.4527, 0.3977, 0.8068], ["Al", 0.555, 0.307, 0.8148], ["O", 0.9695, 0.9638, 0.6338], ["Al", 0.0682, 0.3285, 0.7655], ["O", 0.1296, 0.8792, 0.8493], ["O", 0.5032, 0.4405, 0.8854], ["O", 0.8448, 0.9832, 0.9141], ["N", 0.404, 0.0361, 0.7033], ["O", 0.7138, 0.1585, 0.6898], ["Y", 0.5588, 0.4306, 0.7268], ["O", 0.696, 0.8604, 0.9622], ["O", 0.8434, 0.7379, 0.8871], ["O", 0.6694, 0.8992, 0.8628], ["O", 0.074, 0.6793, 0.9], ["O", 0.1348, 0.472, 0.8489], ["O", 0.1697, 0.3592, 0.6327], ["Al", 0.8037, 0.7289, 0.751], ["O", 0.3296, 0.6471, 0.6345], ["O", 0.0107, 0.4873, 0.6342], ["N", 0.6223, 0.6169, 0.7579], ["Y", 0.2443, 0.6991, 0.8692], ["O", 0.6948, 0.653, 0.8241], ["Y", 0.1241, 0.1639, 0.6512], ["O", 0.2251, 0.2184, 0.8672], ["Al", 0.8366, 0.8106, 0.6509], ["Al", 0.6623, 0.4963, 0.6496], ["O", 0.2563, 0.5577, 0.9066], ["O", 0.2836, 0.355, 0.9265], ["O", 0.1735, 0.8169, 0.9607], ["Al", 0.2844, 0.0869, 0.7212], ["N", 0.9006, 0.6421, 0.7403], ["Y", 0.1918, 0.3355, 0.7103], ["N", 0.059, 0.1532, 0.9674], ["Al", 0.5117, 0.8135, 0.8289], ["O", 0.6822, 0.3591, 0.6354], ["Al", 0.7828, 0.0482, 0.8858], ["Al", 0.3942, 0.8751, 0.719], ["O", 0.0854, 0.7758, 0.7889], ["Al", 0.3946, 0.5542, 0.9317], ["Y", 0.444, 0.6239, 0.6724], ["Y", 0.1566, 0.638, 0.9371], ["Y", 0.971, 0.9956, 0.7111], ["O", 0.4782, 0.6857, 0.7985], ["Al", 0.5966, 0.1286, 0.7166], ["O", 0.851, 0.6759, 0.964], ["Al", 0.805, 0.0002, 0.8349], ["O", 0.4151, 0.4576, 0.7011], ["Y", 0.1398, 0.3456, 0.8868], ["O", 0.1404, 0.0451, 0.9193], ["Al", 0.9182, 0.1163, 0.9416], ["Y", 0.3263, 0.0038, 0.657], ["Y", 0.7805, 0.2737, 0.9284], ["Y", 0.4972, 0.0427, 0.8709], ["Al", 0.3166, 0.271, 0.7805], ["N", 0.8596, 0.7914, 0.6888], ["O", 0.8169, 0.1687, 0.6356], ["N", 0.6574, 0.2836, 0.7402], ["Y", 0.0503, 0.983, 0.875], ["O", 0.4988, 0.2251, 0.8487], ["O", 0.6811, 0.353, 0.963], ["O", 0.0596, 0.4341, 0.7378], ["N", 0.8774, 0.1681, 0.8563], ["Y", 0.6296, 0.8635, 0.7665], ["O", 0.004, 0.1798, 0.6864], ["Al", 0.1155, 0.5686, 0.7103], ["O", 0.7365, 0.3864, 0.8058], ["O", 0.8076, 0.6528, 0.6344], ["Y", 0.8394, 0.3475, 0.6638], ["N", 0.5246, 0.9877, 0.7478], ["O", 0.9172, 0.9322, 0.8366], ["O", 0.1661, 0.8339, 0.6361], ["O", 0.9631, 0.3442, 0.7909], ["O", 0.6833, 0.8243, 0.639], ["O", 0.9658, 0.5471, 0.6923], ["O", 0.968, 0.4887, 0.9613], ["O", 0.6603, 0.08, 0.904], ["Y", 0.6516, 0.9901, 0.66], ["Y", 0.304, 0.9915, 0.9329], ["Al", 0.0872, 0.7805, 0.7496], ["O", 0.2047, 0.1291, 0.6927], ["Al", 0.5755, 0.5829, 0.7952], ["N", 0.5299, 0.5353, 0.955], ["O", 0.9657, 0.2595, 0.9171], ["O", 0.702, 0.4909, 0.686], ["O", 0.489, 0.823, 0.6947], ["O", 0.3551, 0.6655, 0.9575], ["Al", 0.2018, 0.1886, 0.9426], ["Al", 0.0521, 0.0293, 0.767], ["Al", 0.1687, 0.5094, 0.6475], ["O", 0.2097, 0.7392, 0.7287], ["O", 0.5177, 0.5085, 0.6381], ["O", 0.5461, 0.6992, 0.9122], ["O", 0.912, 0.5621, 0.8528], ["O", 0.3127, 0.1644, 0.6343], ["N", 0.3829, 0.2298, 0.7476], ["N", 0.3909, 0.8773, 0.8381], ["Al", 0.5027, 0.1521, 0.7606], ["O", 0.3703, 0.8717, 0.9041], ["O", 0.7984, 0.1453, 0.9616], ["Y", 0.526, 0.3662, 0.9298], ["O", 0.6703, 0.9441, 0.8095], ["Y", 0.5453, 0.8844, 0.9339], ["Y", 0.2662, 0.955, 0.8115], ["Y", 0.6132, 0.6558, 0.8683], ["O", 0.4266, 0.167, 0.9009], ["O", 0.3418, 0.1825, 0.9608], ["O", 0.2387, 0.386, 0.7774], ["O", 0.0551, 0.1791, 0.7483]]}, "definitions": "The barrier for holes is the channel's valence edge less the insulator's, and that for electrons is the insulator's conduction edge less the channel's. By our own rule, the glass's valence edge passes over one filled level for every 20 anions, which in oxides usually puts it 0.2 to 0.7 eV under the highest, and with nitrogen can put it further. Its conduction edge passes over up to as many empty levels that are spread over fewer than ten atoms.", "run_times": ["r²SCAN and HSE06 on the channel's crystal (4 atoms): 11 s on 16 vCPUs (Intel Xeon).", "melt, quench and vibrations of the glass with PET-MAD, 6 runs (109 atoms): 2,263 to 2,664 s each on 4 vCPUs (AMD EPYC).", "r²SCAN relaxation of the glass in the DFT code, 6 runs (109 atoms): 154 to 628 s each on 16 vCPUs (AMD EPYC, Intel Xeon).", "levels of the glass in the DFT code, once with HSE06 and twice with dielectric-dependent PBE0, 6 runs (109 atoms): 159 to 283 s each on 16 vCPUs (AMD EPYC).", "melt and quench of the insulator on the channel with PET-MAD, 10 runs (294 atoms): 724 to 4,471 s each on 16 vCPUs (AMD EPYC, Intel Xeon).", "r²SCAN relaxation of the stack in the DFT code, 10 runs (384 atoms): 407 to 1,516 s each on 16 vCPUs (AMD EPYC, Intel Xeon)."]}